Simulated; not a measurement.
{"formula": "V2MnPd8", "space_group": "C2/m", "property": "magnetic ground state among collinear orders", "method": {"name": "r²SCAN", "program": "dft", "known_error": "On metals of V to Ni other than oxides and halides in our tests, it told rightly whether a magnet has a net moment or is an antiferromagnet in 82 of 96, made strong magnets' net moments 14% too large on average, and gave moments to 13 of 22 that have no magnetic order. Its competing phases and elements may have used any of our builds. Put on one zero, their energies agreed within 0.13 meV per atom in nine of ten, but about one magnetic run in fifty ended in another state."}, "notes": ["The moments are spins alone, and a site's is that within a sphere whose radius is about 0.4 of its atom's shortest bond.", "A label such as Pd2 counts that element's sites, in the structure's order.", "Moments that are too large can reverse the polarisation's sign, as they do in iron.", "In our tests r²SCAN made most magnetic metals' net moments too large, a few by over half. A weak moment can be several times too large, and even a large one may not be real."], "caution": "Some of these results are doubtful; see the notes after them.", "structure": {"cell": {"a": 13.871, "b": 3.944, "c": 6.159, "beta": 106.25}, "sites": [["V", "4i", 0.2758, 0, 0.3538], ["Mn", "2a", 0, 0, 0], ["Pd", "4i", 0.098, 0, 0.4579], ["Pd", "4i", 0.1809, 0, 0.9172], ["Pd", "4i", 0.3564, 0, 0.8014], ["Pd", "4i", 0.4545, 0, 0.2702]], "relaxed_in": "r²SCAN", "starting_structure": "a calculated one from the Alexandria database"}, "values": {"magnetic_order": "ferrimagnetic", "kind_of_order_is_decided_in_this_method": true, "net_moment_μB_per_formula_unit": 0.66, "magnetisation_T": 0.047, "site_moments_μB": {"V": -1.67, "Mn": 4.15, "Pd2": 0.09, "Pd4": 0.06}, "spin_polarisation_at_fermi_level_percent": -35, "list_of_orders": [{"order": "the ground state's order (spins opposed in none of the V–V pairs at 2.87 Å, all of the Mn–V pairs at 3.83 Å, none of the V–V pairs at 4.66 Å and none at 6.04 Å)", "energy_meV_per_magnetic_atom": -60}, {"order": "spins opposed in all of the V–V pairs at 2.87 Å, none of the Mn–V pairs at 3.83 Å, all of the V–V pairs at 4.66 Å and none at 6.04 Å", "energy_meV_per_magnetic_atom": -40}, {"order": "spins opposed in half of the V–V pairs at 2.87 Å, all of the Mn–V pairs at 3.83 Å, half of the V–V pairs at 4.66 Å and all at 6.04 Å", "energy_meV_per_magnetic_atom": -38}, {"order": "parallel spins", "energy_meV_per_magnetic_atom": 0}]}, "ground_state": {"method": "r²SCAN", "program": "dft", "energy_above_hull_meV_per_atom": 28}, "notes_on_the_results": {"notes": ["By their coarse meshes of k-points, the list's energies can be several meV off.", "The polarisation is averaged over about 0.1 eV, and is negative since it favours the minority spin.", "Spins are parallel out to 2.89 Å, and opposed in all of the Mn–V pairs at 3.84 Å and in none of the Mn–Mn pairs at 3.94 Å.", "This is the lowest state found from 13 collinear starts. The list's distances and energies, per V or Mn atom, are from rougher runs with fewer k-points, on the structure relaxed from parallel spins. With the two compared states relaxed and with the full k-points, this state lies 64 meV per V or Mn atom below parallel spins. The list leaves out further states, from −36 up."]}}